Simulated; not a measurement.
{"formula": "Ga2GeBr8", "space_group": "C2/m", "property": "band gap", "method": {"name": "HSE06, without phonons or spin–orbit coupling, but for the values that name the coupling", "program": "dft", "known_error": "In our tests on 31 oxides and halides of Zn, Cd, Ga, In, Ge, Sn or Sb, HSE06's gap was nearly always narrower than the measured one, by 0.55 eV on average."}, "notes": ["HSE06's band edges were sought on its k-mesh, at points where the ground state's bands lie at or near their edges, and where its own levels pointed to a narrower gap. So a place that symmetry doesn't fix is usually taken from those bands, and is only rough.", "Coordinates of k are in the reciprocal axes of the conventional cell."], "values": {"band_gap_eV": 3.59, "gap_type": "indirect", "valence_top_at": "near k = (1, 0.25, −0.5)", "conduction_bottom_at": "near k = (0, 0, 0.27)", "least_direct_gap_eV": 3.89, "least_direct_gap_at": "near k = (0.01, 0, −0.18)", "band_gap_with_spin_orbit_eV": 3.57}, "structure": {"cell": {"a": 13.557, "b": 8.05, "c": 6.405, "beta": 93.86}, "sites": [["Ga", "4i", 0.1803, 0, 0.6264], ["Ge", "2a", 0, 0, 0], ["Br", "4i", 0.1777, 0, 0.2581], ["Br", "4i", 0.3423, 0, 0.7517], ["Br", "8j", 0.0905, 0.2304, 0.7455]], "relaxed_in": "r²SCAN+rVV10", "starting_structure": "a calculated one, made by putting other elements into a structure from the Materials Project or the Crystallography Open Database and relaxing it with the learned potential PET-OMat"}, "ground_state": {"method": "r²SCAN+rVV10", "program": "dft", "energy_above_hull_meV_per_atom": 12, "band_gap_eV": 2.94, "magnetic_order": "none"}, "notes_on_the_results": {"notes": ["The gap with spin–orbit coupling is HSE06's, less the 0.02 eV that the coupling takes from the gap in r²SCAN on this structure.", "The remaining notes are on the crystal's structure and ground state.", "The crystal lies 12 meV per atom above another structure of this formula, one from Alexandria in space group C2/c."]}, "run_times": {"this_property": ["HSE06 single point with band energies (11 atoms, 36 k-points, bands at 6 k-points): 17 s on 16 vCPUs (Intel Xeon).", "r²SCAN single point, 2 runs (11 atoms): 10 s (30 k-points) and 25 s (120 k-points) on 4 vCPUs (Intel Xeon).", "r²SCAN single point with band energies (11 atoms, 30 k-points, bands at 68 k-points): 14 s on 16 vCPUs (Intel Xeon).", "r²SCAN single point with band energies, 2 runs (11 atoms, 30 k-points): 14 s (bands at 34 k-points) and 24 s (bands at 15 k-points) on 4 vCPUs (Intel Xeon).", "r²SCAN+SOC single point with band energies (11 atoms, 30 k-points, with a search for the band edges over many further k-points): 9 s on 16 vCPUs (AMD EPYC).", "Together these used 16 vCPU-minutes.", "Of these, the runs added for a study of the band edges with spin–orbit coupling (methods run: r²SCAN, r²SCAN+SOC) used 11 vCPU-minutes.", "A calculation may also rest on runs that weren't added for it."]}}